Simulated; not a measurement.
{"formula": "NiAu2AlO6", "space_group": "C2/c", "property": "Mössbauer parameters", "of": {"nucleus": "197Au"}, "method": {"name": "r²SCAN", "program": "dft", "known_error": "Those of linear gold(I) were 11 to 38% too small, and those of square-planar gold(III) up to 1.9 mm/s off, most of all where the measured one is near zero. These runs use the DFT code's usual PAW data, as the ground state did."}, "notes": ["The hyperfine field rests on the calculated magnetic order, leaves out its orbital and dipolar parts, which can be as large, and isn't given as a value. It has hardly been tested at this nucleus, and may be several times off.", "Spin–orbit coupling is left out, which can move the gradients at and beside Au. In our tests it moved some heavy elements' by next to nothing, and Bi's in Bi₂Se₃ by over half.", "The gradients are those of the magnetic state, whose order, uneven filling of the orbitals or slight distortion can give a site a gradient or an asymmetry that the structure's symmetry forbids.", "The remaining notes are on the crystal's structure and ground state.", "In our tests on oxides, the gap in r²SCAN with a U missed measured ones by 0.5 eV on average, and was about as often too wide as too narrow.", "r²SCAN+U can choose the wrong magnetic order, or give one to a crystal that really has none."], "caution": "The crystal's structure or ground state is in some doubt; see the notes after the results.", "values": {"sites": {"Au": {"isomer_shift_mm_per_s": null, "quadrupole_splitting_mm_per_s": 1.43, "Vzz_1e21_V_per_m2": 12.4, "asymmetry": 0.74, "Vzz_axis": "at 67° to its shortest bond (to O)", "contact_hyperfine_field_T": null}}}, "structure": {"cell": {"a": 11.033, "b": 7.259, "c": 5.607, "beta": 101.28}, "sites": [["Ni", "4e", 0, 0.1122, 0.25], ["Au", "8f", 0.24, 0.362, 0.2387], ["Al", "4e", 0, 0.714, 0.25], ["O", "8f", 0.0697, 0.2929, 0.087], ["O", "8f", 0.0854, 0.0803, 0.6295], ["O", "8f", 0.1649, 0.3844, 0.7149]], "relaxed_in": "r²SCAN+U (U = 2.4 eV on Ni)", "starting_structure": "a calculated one from the Alexandria database"}, "ground_state": {"method": "r²SCAN+U", "program": "dft", "energy_above_hull_meV_per_atom": 133, "magnetic_order": "antiferromagnetic"}, "notes_on_the_results": {"notes": ["The parameters are for atoms at rest. Velocities are for the γ ray of 77.3 keV. They are calculated without the U, on the structure and in the magnetic order that r²SCAN+U gave. The splitting has the sign of eQVzz, for the ground level's tabulated quadrupole moment Q of +547 mb (Stone, IAEA, INDC(NDS)-0833, 2021).", "At Au the isomer shift comes out as +0.74 mm/s.", "At Au the calculation gives a contact hyperfine field of size 1.8 T.", "By Löwdin's projections in the DFT code, Au's d orbitals hold 9.01 electrons, and dxy + dx²−y² − (dxz + dyz)/2 − dz² is +0.20, with z along the axis of Vzz. These counts move charge from anions to cations, so they compare only between sites with like neighbours, and to about 0.03 electron. A positive imbalance makes Vzz more positive, but uneven p orbitals, which aren't counted, often outweigh it.", "The isomer shift is against a source in Pt, from the density at the nucleus by a straight line that is fitted to the measured shifts of 12 sites. It misses those by nearly a fifth of their range, so the shift isn't given as a value.", "The remaining notes are on the crystal's structure and ground state.", "The electrons with a U may settle in several states, and this is the lowest that a search found in this cell."]}, "run_times": {"this_property": ["r²SCAN single point with electric field gradients (40 atoms, 105 k-points, spin-polarised): 39 s on 16 vCPUs (Intel Xeon).", "r²SCAN single point, 3 runs (40 atoms, spin-polarised): from 41 s (24 k-points) to 1.7 min (105 k-points) on 16 vCPUs (AMD EPYC), summing to 4.1 min.", "Together these used 77 vCPU-minutes."]}}